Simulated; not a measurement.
{"material": "amorphous SiO₂/largely crystalline HfO₂ with an oxide layer of Mo", "family": "dipole layers between amorphous silica and largely crystalline hafnia", "design": {"dopant": "Mo", "codopant": null, "share": 50}, "added_cations_1e14_per_cm2": {"Mo": 7.26}, "method": "Learned potentials made this structure. NEP89 quenched the two films, and PET-MAD relaxed them, and then, with every mass set to 25 u, melted the middle of the stack at 5000 K, held it at 3200 K for 4.5 ps, cooled it to 1400 K in 9 ps and then to 100 K, and relaxed it. r²SCAN at 500 eV (PAW, Γ point, dipole correction) then relaxed it for up to 12 steps, towards 0.12 eV/Å. Atoms tagged 0 stayed where the potentials put them, and those tagged 2 moved as one body. The undoped stacks' and crystalline oxides' values were calculated beforehand in the DFT code, with the same PAW files. A threshold shift is the vacuum step of a blank, which is the same stack with a layer of HfO₂, less this stack's.", "check_against_measurements": "This method missed its check: for six elements, differences between mean shifts were 0.32 V off, where 0.25 was allowed and predicting no change gives 0.44. That supports a large change's direction, and not its size. The other quantities are unchecked. No measured shift was compared for Mo.", "limits": "There is no silicon channel, gate metal or fixed charge, and the layer was put at the interface by hand. The potentials have no explicit long-range electrostatics. PET-MAD's energies favour large dipoles more than r²SCAN's do, so it probably exaggerates differences between layers. The slab's free faces can set its gap. The melt's height is fixed by an assumed volume for each oxide, which the added thickness mostly repeats.", "note": "This is one small glass. Its step scatters from glass to glass by 0.6 to 1.2 V, depending on the layer, so only the mean of many is a prediction. A state's shares are as the DFT code divides it among the atoms, and another division would give other shares.", "zero_of_the_shifts": "The blank only adds HfO₂ to HfO₂, which should shift nothing, yet its vacuum step lies 0.26 ± 0.05 V from that of the stack with no layer, for an unknown cause. So the zero of these shifts is unsure by about that much, and those from the blank were mostly more negative than the measured ones. This layer's mean shift is negative from the blank and positive from the stack with no layer, so the calculation doesn't show which way it moves a threshold.", "threshold_shift_of_all_cells_V": {"mean": -0.252, "standard_error": 0.083, "cells": 124, "mean_from_the_stack_with_no_layer": 0.008}, "r2SCAN": {"vacuum_step_hafnia_less_silica_eV": 0.478, "slab_gap_eV": 0.587, "highest_filled_state_shares": {"Si": 0.0, "O": 0.94, "Hf": 0.05, "Mo": 0.0}, "lowest_empty_state_shares": {"Si": 0.01, "O": 0.38, "Hf": 0.0, "Mo": 0.6}, "threshold_shift_V": -2.88, "largest_force_left_eV_per_angstrom": 0.396, "dopants": {"Mo": {"effective_coordination_number": 4.24, "oxygen_bond_angstrom": 1.804, "share_of_its_oxygens_on_Si": 0.26, "share_of_its_oxygens_on_Hf": 0.46}}, "Si_O_Si_bridges": 41, "oxygens_on_one_Si": 14, "O_O_bonds": 0}, "structure_from_the_learned_potentials": {"cell_angstrom": [10.5, 10.5, 31.0], "elements": "Si O O O O O Si Si Si O O Si O O O O Si O Si O O Si Si O O O Si O O Si O O Si Si O Si O Si O O Si Si Si O O O O O Si O O O O O O O O O Si O O O Si O Si O Si O O O Si O Hf Hf Hf O O O O O O O O O O O O Hf Hf Hf O O Hf Hf Hf O Hf Hf O Hf Hf O O O O O Hf O O O Hf Hf O Hf O O O Hf O Hf O O O O O O O O Hf O O O O O O Hf Hf Hf O Hf O O O O O O O O Mo O Mo O O O O O Mo O O O O Mo Mo O O O Mo O O O Mo O O O O Mo", "tags": "11100010111010010101100000010100011110001100100101010010101101101001010122221122211221111112112221212121112211112111221221111222221221212221112211111111111111111111111111111111", "positions_angstrom": [[8.74, 6.21, 11.387], [8.867, 5.357, 10.034], [4.057, 9.521, 12.046], [1.648, 9.165, 5.741], [3.771, 7.743, 5.363], [7.476, 1.032, 6.004], [2.719, 10.369, 19.383], [8.667, 5.42, 8.417], [5.267, 7.434, 15.14], [0.941, 8.909, 11.762], [3.682, 2.612, 10.976], [5.131, 8.196, 6.15], [9.191, 10.052, 12.373], [7.151, 5.95, 8.298], [3.136, 3.356, 7.307], [4.88, 8.809, 14.41], [9.757, 3.975, 6.395], [4.232, 3.558, 13.815], [4.71, 3.02, 7.279], [5.676, 9.079, 10.045], [1.983, 4.178, 9.591], [0.182, 9.459, 6.357], [2.316, 7.725, 6.06], [6.136, 0.165, 8.027], [9.752, 8.157, 6.02], [8.655, 4.036, 7.584], [6.038, 0.501, 6.467], [3.431, 7.955, 9.947], [9.465, 2.635, 5.59], [2.522, 3.747, 11.067], [4.958, 1.707, 6.341], [1.26, 6.576, 5.64], [10.224, 6.617, 6.205], [4.126, 9.35, 10.432], [1.056, 9.672, 15.832], [4.563, 1.723, 9.97], [4.506, 2.945, 16.848], [5.891, 5.716, 7.309], [1.317, 1.88, 8.608], [0.708, 3.971, 7.112], [6.505, 10.38, 9.561], [7.417, 5.684, 14.06], [0.189, 0.71, 8.767], [9.818, 6.382, 7.776], [6.694, 9.433, 12.537], [0.458, 9.828, 7.933], [9.933, 0.17, 5.642], [5.977, 1.123, 10.49], [9.016, 1.282, 6.358], [7.789, 10.194, 19.778], [6.062, 6.858, 6.135], [0.123, 0.468, 10.353], [9.345, 1.273, 7.978], [4.539, 5.926, 8.2], [3.237, 5.08, 11.78], [2.402, 7.455, 7.67], [8.405, 7.778, 11.236], [9.585, 5.311, 5.467], [0.185, 10.391, 11.854], [1.449, 3.308, 12.159], [4.741, 8.423, 7.721], [3.7, 0.3, 9.735], [8.0, 9.311, 11.583], [5.104, 2.772, 8.823], [5.226, 9.758, 13.152], [5.697, 9.625, 5.644], [1.774, 3.389, 8.177], [10.27, 6.127, 12.011], [5.662, 4.224, 6.709], [6.758, 7.034, 14.619], [3.788, 7.325, 8.477], [7.973, 10.044, 10.111], [4.429, 4.499, 25.197], [7.929, 9.752, 25.215], [6.178, 1.835, 24.1], [7.929, 0.72, 23.823], [2.699, 7.599, 21.928], [4.922, 7.452, 16.705], [6.18, 8.457, 25.584], [4.43, 3.246, 23.612], [7.932, 8.501, 23.63], [9.597, 9.744, 21.692], [7.428, 9.542, 16.707], [6.176, 5.646, 25.629], [6.175, 0.4, 25.636], [6.473, 1.041, 18.193], [4.197, 10.052, 20.044], [2.309, 5.866, 19.738], [4.642, 8.152, 21.289], [4.437, 3.338, 21.526], [2.317, 4.594, 18.204], [4.429, 0.719, 23.815], [0.99, 3.148, 21.418], [5.955, 3.065, 18.164], [4.428, 9.753, 25.212], [0.928, 0.72, 23.816], [0.928, 4.5, 25.202], [7.709, 3.395, 21.577], [4.431, 8.499, 23.628], [0.971, 2.435, 13.92], [7.927, 4.499, 25.2], [8.57, 7.578, 19.832], [2.678, 0.403, 25.633], [5.598, 5.039, 18.653], [10.075, 3.67, 16.459], [8.847, 5.351, 14.825], [2.68, 7.089, 24.109], [9.675, 3.207, 25.575], [6.037, 4.439, 21.635], [0.475, 2.698, 19.491], [2.63, 2.816, 17.393], [0.772, 8.677, 21.539], [9.682, 8.459, 25.586], [7.939, 8.695, 21.483], [9.656, 2.47, 21.953], [2.419, 9.188, 18.267], [7.929, 5.974, 23.817], [9.678, 1.838, 24.104], [6.102, 8.081, 19.495], [9.68, 7.09, 24.11], [2.68, 5.648, 25.63], [2.24, 6.93, 13.42], [8.548, 5.155, 21.146], [9.706, 7.249, 22.017], [2.666, 1.251, 18.567], [2.68, 3.208, 25.568], [0.924, 3.247, 23.618], [9.68, 0.402, 25.637], [2.679, 1.836, 24.098], [7.928, 3.247, 23.615], [6.64, 4.355, 14.555], [9.678, 5.648, 25.63], [0.93, 5.972, 23.816], [6.128, 9.696, 21.644], [0.929, 8.498, 23.628], [9.421, 3.174, 18.478], [0.928, 9.754, 25.211], [6.179, 7.09, 24.108], [6.177, 3.205, 25.569], [5.953, 0.61, 20.246], [1.66, 10.169, 20.562], [5.153, 0.803, 13.696], [4.43, 5.972, 23.811], [2.679, 8.46, 25.582], [7.777, 2.908, 19.588], [4.377, 6.169, 14.535], [0.934, 7.157, 16.909], [2.675, 2.117, 21.985], [3.246, 5.069, 13.65], [7.636, 3.668, 17.028], [5.928, 2.494, 13.93], [9.574, 5.212, 18.677], [0.764, 7.352, 19.865], [6.682, 2.71, 12.469], [3.954, 6.958, 19.666], [7.32, 6.705, 17.566], [9.62, 6.191, 20.192], [4.903, 2.411, 19.764], [6.238, 1.856, 21.892], [9.79, 9.402, 18.06], [7.231, 2.058, 15.077], [8.153, 10.428, 17.945], [8.624, 3.614, 15.476], [10.214, 7.894, 14.178], [1.829, 4.59, 14.488], [0.956, 0.734, 12.954], [0.887, 8.814, 17.284], [0.633, 5.096, 20.91], [1.836, 2.243, 15.654], [9.046, 1.404, 17.397], [0.679, 7.477, 12.883], [2.975, 4.505, 21.01], [6.238, 7.232, 22.018], [7.668, 5.65, 12.462], [9.509, 2.712, 14.123], [5.804, 6.818, 18.287]]}, "structure_after_r2SCAN": {"cell_angstrom": [10.5, 10.5, 31.0], "elements": "Si O O O O O Si Si Si O O Si O O O O Si O Si O O Si Si O O O Si O O Si O O Si Si O Si O Si O O Si Si Si O O O O O Si O O O O O O O O O Si O O O Si O Si O Si O O O Si O Hf Hf Hf O O O O O O O O O O O O Hf Hf Hf O O Hf Hf Hf O Hf Hf O Hf Hf O O O O O Hf O O O Hf Hf O Hf O O O Hf O Hf O O O O O O O O Hf O O O O O O Hf Hf Hf O Hf O O O O O O O O Mo O Mo O O O O O Mo O O O O Mo Mo O O O Mo O O O Mo O O O O Mo", "tags": "11100010111010010101100000010100011110001100100101010010101101101001010122221122211221111112112221212121112211112111221221111222221221212221112211111111111111111111111111111111", "positions_angstrom": [[8.932, 6.188, 11.318], [8.985, 5.309, 9.981], [4.227, 9.413, 12.1], [1.648, 9.165, 5.741], [3.771, 7.743, 5.363], [7.476, 1.032, 6.004], [3.789, 9.65, 18.799], [8.667, 5.42, 8.417], [5.728, 7.28, 15.011], [1.152, 8.931, 11.697], [3.728, 2.55, 10.967], [5.131, 8.196, 6.15], [9.361, 9.955, 12.333], [7.151, 5.95, 8.298], [3.136, 3.356, 7.307], [5.252, 8.708, 14.466], [9.757, 3.975, 6.395], [4.506, 3.553, 13.804], [4.71, 3.02, 7.279], [5.762, 9.044, 10.027], [2.026, 4.163, 9.591], [0.182, 9.459, 6.357], [2.316, 7.725, 6.06], [6.136, 0.165, 8.027], [9.752, 8.157, 6.02], [8.655, 4.036, 7.584], [6.038, 0.501, 6.467], [3.492, 7.931, 9.962], [9.465, 2.635, 5.59], [2.604, 3.714, 11.055], [4.958, 1.707, 6.341], [1.26, 6.576, 5.64], [10.224, 6.617, 6.205], [4.227, 9.298, 10.481], [2.164, 9.145, 15.184], [4.627, 1.685, 9.975], [5.31, 2.414, 16.213], [5.891, 5.716, 7.309], [1.317, 1.88, 8.608], [0.708, 3.971, 7.112], [6.576, 10.359, 9.551], [7.807, 5.536, 13.944], [0.189, 0.71, 8.767], [9.818, 6.382, 7.776], [6.855, 9.442, 12.484], [0.458, 9.828, 7.933], [9.933, 0.17, 5.642], [6.063, 1.115, 10.462], [9.016, 1.282, 6.358], [8.805, 9.521, 19.123], [6.062, 6.858, 6.135], [0.181, 0.468, 10.347], [9.345, 1.273, 7.978], [4.539, 5.926, 8.2], [3.42, 5.005, 11.717], [2.402, 7.455, 7.67], [8.472, 7.726, 11.163], [9.585, 5.311, 5.467], [0.344, 10.382, 11.846], [1.556, 3.288, 12.162], [4.741, 8.423, 7.721], [3.778, 0.243, 9.794], [8.147, 9.272, 11.532], [5.104, 2.772, 8.823], [5.414, 9.665, 13.188], [5.697, 9.625, 5.644], [1.774, 3.389, 8.177], [10.492, 6.226, 11.85], [5.662, 4.224, 6.709], [7.162, 6.943, 14.329], [3.788, 7.325, 8.477], [8.061, 10.02, 10.063], [5.482, 3.734, 24.574], [8.982, 8.987, 24.593], [7.231, 1.07, 23.478], [8.982, -0.045, 23.2], [3.715, 6.793, 21.295], [5.637, 7.045, 16.575], [7.233, 7.692, 24.962], [5.483, 2.481, 22.99], [8.985, 7.736, 23.007], [10.605, 9.038, 21.051], [8.425, 8.919, 16.102], [7.229, 4.881, 25.007], [7.228, -0.364, 25.014], [7.441, 0.403, 17.577], [5.28, 9.322, 19.422], [3.382, 5.308, 19.438], [5.718, 7.504, 20.772], [5.481, 2.663, 20.953], [3.455, 4.11, 17.839], [5.482, -0.046, 23.192], [2.057, 2.448, 20.795], [6.856, 2.381, 17.533], [5.481, 8.988, 24.589], [1.981, -0.045, 23.193], [1.981, 3.736, 24.58], [8.763, 2.718, 20.964], [5.484, 7.734, 23.006], [1.257, 2.388, 13.963], [8.98, 3.734, 24.578], [9.701, 6.938, 19.134], [3.731, -0.362, 25.01], [6.578, 4.348, 18.159], [10.725, 3.154, 15.67], [9.306, 5.16, 14.49], [3.733, 6.324, 23.487], [10.728, 2.442, 24.953], [7.084, 3.739, 21.063], [1.654, 2.125, 18.641], [3.415, 2.276, 17.126], [1.769, 7.989, 20.95], [10.734, 7.694, 24.963], [8.97, 7.948, 20.845], [10.735, 1.782, 21.26], [3.422, 8.502, 17.663], [8.982, 5.21, 23.194], [10.731, 1.073, 23.482], [7.274, 7.351, 19.044], [10.733, 6.325, 23.488], [3.733, 4.883, 25.008], [2.462, 6.843, 13.296], [9.504, 4.484, 20.376], [10.724, 6.521, 21.379], [3.759, 0.534, 17.999], [3.733, 2.442, 24.945], [1.977, 2.482, 22.996], [10.733, -0.363, 25.014], [3.732, 1.071, 23.476], [8.981, 2.482, 22.993], [7.07, 4.228, 14.565], [10.731, 4.882, 25.008], [1.983, 5.207, 23.194], [7.201, 9.028, 21.058], [1.982, 7.733, 23.006], [10.411, 2.548, 17.811], [1.982, 8.989, 24.589], [7.232, 6.325, 23.486], [7.23, 2.44, 24.947], [7.003, -0.062, 19.642], [2.752, 9.435, 19.995], [5.294, 0.678, 13.792], [5.483, 5.207, 23.189], [3.732, 7.695, 24.96], [8.865, 2.135, 19.004], [4.705, 6.171, 14.336], [1.823, 6.643, 16.188], [3.721, 1.379, 21.335], [3.528, 5.033, 13.581], [8.567, 3.275, 16.76], [6.065, 2.326, 14.104], [10.71, 4.564, 17.987], [1.817, 6.689, 19.284], [6.629, 2.634, 12.561], [5.065, 6.329, 19.175], [8.119, 6.065, 16.845], [10.669, 5.507, 19.52], [5.892, 1.753, 19.152], [7.281, 1.168, 21.265], [10.839, 8.899, 17.41], [7.595, 1.877, 14.957], [9.159, 9.821, 17.316], [9.026, 3.366, 14.983], [10.448, 7.87, 14.124], [2.15, 4.501, 14.432], [1.141, 0.702, 12.934], [1.909, 8.273, 16.627], [1.61, 4.377, 20.318], [2.521, 1.967, 15.408], [9.976, 0.827, 16.712], [0.923, 7.494, 12.821], [3.969, 3.843, 20.643], [7.29, 6.52, 21.418], [7.924, 5.464, 12.334], [9.652, 2.504, 13.562], [6.757, 6.147, 17.859]]}, "run_times": ["melt and quench of 2 cells with the learned potential PET-MAD, 64 runs (176 atoms): 2,245 to 7,920 s each on 4 vCPUs (AMD EPYC, Intel Xeon).", "r²SCAN relaxation, 128 runs (176 atoms): 134 to 1,519 s each on 16 vCPUs (AMD EPYC, Intel Xeon).", "HSE06 single point, 4 runs (176 atoms): 613 to 1,022 s each on 16 vCPUs (AMD EPYC, Intel Xeon)."]}